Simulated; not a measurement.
{"material": "In₀.₀₆₂₅Al₀.₄₃₇₅Ga₀.₅N/Al₀.₅₆₂₅Ga₀.₄₃₇₅N on GaN(0001)", "family": "junctions of wurtzite nitrides and oxides", "design": {"substrate": "GaN", "face": "0001", "first": "In0.0625Al0.4375Ga0.5N", "second": "Al0.5625Ga0.4375N"}, "junction": "In₀.₀₆₂₅Al₀.₄₃₇₅Ga₀.₅N/Al₀.₅₆₂₅Ga₀.₄₃₇₅N on GaN(0001)", "substrate": "GaN", "face": "0001", "method": "VASP. Each layer is strained to the substrate's lattice and relaxed in r²SCAN+rVV10. Its band edges are HSE06's, plus the shift that spin–orbit coupling gives the valence edge in r²SCAN. A superlattice of the two, relaxed in r²SCAN, lines them up. An alloy's conduction edge is the centre of its lowest unfolded valley.", "check_against_measurements": {"summary": "Against ten measured wurtzite junctions, all with GaN or ZnO as one side, changes in the barrier for holes were worse than predicting none. That comes from ScAlN on GaN, which missed a second-hand value (Jin et al., 2020, as quoted by Lonergan et al., 2026) by 0.79 eV. Our DFT code gives the same barrier within 0.01, and the cause is unchecked. Scandium was left out of these rules after that was seen. The other nine missed by 0.07 on average, where their measured barriers average only 0.11 and none is over 0.25, so they miss the bar too. Of four barriers for electrons, two came out at about half the measured value, and one at over twice it. Larger barriers are unchecked, and the gaps weren't scored.", "properties": {"barrier for electrons": {"bar": "missed, with only four measured junctions against the six needed, which were 0.18 eV off on barriers that average 0.33", "least_change_taken_as_resolved": "0.35 eV"}, "barrier for holes": {"bar": "missed, with an error in a change of 0.25 eV, or 0.09 without one junction with scandium, where predicting no change has 0.17 and the bar is half of that", "least_change_taken_as_resolved": "0.35 eV"}}, "failed": {"barrier for holes, counting one junction with scandium, which was then left out of the family": "an error in a change of 0.25 eV, against a bar of 0.09 and 0.17 for predicting no change"}}, "limits": "The atoms are at rest and the interfaces abrupt. Each layer is taken as coherent and uniform, whether or not it could be grown so. This method's gaps are mostly too small, by up to about 0.3 eV in cubic III–V compounds, 0.5 in cubic II–VI ones and 0.9 in ZnO, so it can close a narrow gap that is really open. On this polar face the layers' polarisation gives them fields. The barriers are the steps at the interfaces, without those. An alloy's small cell can split its top valence bands without any strain, which lifts its valence edge. The small cell also mixes the valleys, so the conduction edge can lie 0.3 eV above the cell's lowest level, and is then uncertain by about 0.1. The line-up is the mean over two cuts of the alloy's cell, of which the first is shown.", "definition": "A barrier is the step in energy that a carrier meets in passing from the first layer into the second, as the mean of the superlattice's two interfaces. For electrons it is the second layer's conduction edge less the first's, and for holes the first layer's valence edge less the second's.", "barriers_eV": {"HSE06": {"electrons": 0.354, "holes": 0.031}, "HSE06 with spin–orbit coupling": {"electrons": 0.354, "holes": 0.036}}, "alignment_as_calculated": "of type I, with both carriers in the first layer, though its smaller barrier is near enough to zero for the method's error to change the type", "fields_along_0001_in_the_superlattices_layers_MV_per_cm": [-1.6, 1.0], "first_layer": {"material": "In0.0625Al0.4375Ga0.5N", "cell": "one special quasirandom structure of 32 atoms", "unstrained_a_by_Vegards_law_A": 3.169, "mean_strain_in_plane_percent": 0.41, "strain_along_growth_axis_percent": -0.07, "mean_tensile_stress_in_plane_GPa": 1.9, "mean_bond_lengths_A": {"Al–N": 1.903, "Ga–N": 1.953, "In–N": 2.096}, "band_gap_eV": {"HSE06": 3.832, "HSE06 with spin–orbit coupling": 3.827}, "HSE06_valleys_above_conduction_edge_eV": {"Γ": [0.0], "U": [1.79, 1.78, 1.78], "K": [2.38], "M": [2.59, 2.55, 2.55]}, "r2SCAN_splitting_of_top_two_valence_bands_by_strain_and_the_cells_low_symmetry_eV": 0.009, "structure_before_relaxing": {"cell_A": [[6.364, 0.0, 0.0], [-3.182, 5.511, 0.0], [0.0, 0.0, 10.219]], "symbols": ["In", "N", "Ga", "N", "Al", "N", "Ga", "N", "Al", "N", "Ga", "N", "Al", "N", "Ga", "N", "Al", "N", "Al", "N", "Ga", "N", "Ga", "N", "Al", "N", "Al", "N", "Ga", "N", "Ga", "N"], "positions_A": [[0.0, 1.837, 1.277], [0.0, 1.837, 3.193], [1.591, 0.919, 3.832], [1.591, 0.919, 0.639], [0.0, 1.837, 6.387], [0.0, 1.837, 8.303], [1.591, 0.919, 8.942], [1.591, 0.919, 5.748], [-1.591, 4.593, 1.277], [-1.591, 4.593, 3.193], [0.0, 3.674, 3.832], [0.0, 3.674, 0.639], [-1.591, 4.593, 6.387], [-1.591, 4.593, 8.303], [0.0, 3.674, 8.942], [0.0, 3.674, 5.748], [3.182, 1.837, 1.277], [3.182, 1.837, 3.193], [4.773, 0.919, 3.832], [4.773, 0.919, 0.639], [3.182, 1.837, 6.387], [3.182, 1.837, 8.303], [4.773, 0.919, 8.942], [4.773, 0.919, 5.748], [1.591, 4.593, 1.277], [1.591, 4.593, 3.193], [3.182, 3.674, 3.832], [3.182, 3.674, 0.639], [1.591, 4.593, 6.387], [1.591, 4.593, 8.303], [3.182, 3.674, 8.942], [3.182, 3.674, 5.748]]}, "structure_after_relaxing": {"cell_A": [[6.364, 0.0, 0.0], [-3.182, 5.511, 0.0], [0.0, 0.0, 10.237]], "symbols": ["In", "N", "Ga", "N", "Al", "N", "Ga", "N", "Al", "N", "Ga", "N", "Al", "N", "Ga", "N", "Al", "N", "Al", "N", "Ga", "N", "Ga", "N", "Al", "N", "Al", "N", "Ga", "N", "Ga", "N"], "positions_A": [[0.004, 1.84, 1.283], [-0.032, 1.819, 3.396], [1.609, 0.905, 3.87], [1.722, 0.845, 0.629], [-0.008, 1.832, 6.369], [-0.004, 1.835, 8.29], [1.603, 0.904, 8.915], [1.565, 0.892, 5.824], [-1.58, 4.599, 1.266], [-1.618, 4.577, 3.171], [-0.003, 3.697, 3.87], [0.002, 3.825, 0.629], [-1.603, 4.586, 6.375], [-1.609, 4.582, 8.264], [-0.006, 3.692, 8.915], [-0.036, 3.665, 5.824], [3.185, 1.824, 1.276], [3.216, 1.85, 3.199], [4.756, 0.909, 3.856], [4.647, 0.846, 0.636], [3.186, 1.852, 6.369], [3.183, 1.853, 8.312], [4.758, 0.91, 8.931], [4.793, 0.93, 5.748], [1.581, 4.602, 1.276], [1.619, 4.616, 3.199], [3.184, 3.676, 3.79], [3.182, 3.674, 0.72], [1.606, 4.589, 6.369], [1.605, 4.586, 8.312], [3.185, 3.676, 8.976], [3.219, 3.696, 5.694]]}}, "second_layer": {"material": "Al0.5625Ga0.4375N", "cell": "one special quasirandom structure of 32 atoms", "unstrained_a_by_Vegards_law_A": 3.137, "mean_strain_in_plane_percent": 1.43, "strain_along_growth_axis_percent": -0.57, "mean_tensile_stress_in_plane_GPa": 6.7, "mean_bond_lengths_A": {"Al–N": 1.907, "Ga–N": 1.958}, "band_gap_eV": {"HSE06": 4.216, "HSE06 with spin–orbit coupling": 4.217}, "HSE06_valleys_above_conduction_edge_eV": {"Γ": [0.0], "U": [1.55, 1.55, 1.56], "K": [2.13], "M": [2.16, 2.17, 2.17]}, "r2SCAN_splitting_of_top_two_valence_bands_by_strain_and_the_cells_low_symmetry_eV": 0.149, "structure_before_relaxing": {"cell_A": [[6.364, 0.0, 0.0], [-3.182, 5.511, 0.0], [0.0, 0.0, 10.038]], "symbols": ["Al", "N", "Al", "N", "Ga", "N", "Al", "N", "Ga", "N", "Al", "N", "Al", "N", "Ga", "N", "Al", "N", "Ga", "N", "Al", "N", "Ga", "N", "Ga", "N", "Al", "N", "Al", "N", "Ga", "N"], "positions_A": [[0.0, 1.837, 1.255], [0.0, 1.837, 3.137], [1.591, 0.919, 3.764], [1.591, 0.919, 0.627], [0.0, 1.837, 6.274], [0.0, 1.837, 8.156], [1.591, 0.919, 8.783], [1.591, 0.919, 5.646], [-1.591, 4.593, 1.255], [-1.591, 4.593, 3.137], [0.0, 3.674, 3.764], [0.0, 3.674, 0.627], [-1.591, 4.593, 6.274], [-1.591, 4.593, 8.156], [0.0, 3.674, 8.783], [0.0, 3.674, 5.646], [3.182, 1.837, 1.255], [3.182, 1.837, 3.137], [4.773, 0.919, 3.764], [4.773, 0.919, 0.627], [3.182, 1.837, 6.274], [3.182, 1.837, 8.156], [4.773, 0.919, 8.783], [4.773, 0.919, 5.646], [1.591, 4.593, 1.255], [1.591, 4.593, 3.137], [3.182, 3.674, 3.764], [3.182, 3.674, 0.627], [1.591, 4.593, 6.274], [1.591, 4.593, 8.156], [3.182, 3.674, 8.783], [3.182, 3.674, 5.646]]}, "structure_after_relaxing": {"cell_A": [[6.364, 0.0, 0.0], [-3.182, 5.511, 0.0], [0.0, 0.0, 10.066]], "symbols": ["Al", "N", "Al", "N", "Ga", "N", "Al", "N", "Ga", "N", "Al", "N", "Al", "N", "Ga", "N", "Al", "N", "Ga", "N", "Al", "N", "Ga", "N", "Ga", "N", "Al", "N", "Al", "N", "Ga", "N"], "positions_A": [[0.008, 1.834, 1.248], [0.039, 1.856, 3.154], [1.594, 0.922, 3.758], [1.594, 0.955, 0.634], [0.009, 1.836, 6.264], [0.036, 1.815, 8.214], [1.596, 0.917, 8.791], [1.628, 0.901, 5.65], [-1.592, 4.598, 1.264], [-1.593, 4.593, 3.229], [-0.002, 3.669, 3.766], [-0.003, 3.639, 0.668], [-1.591, 4.597, 6.245], [-1.592, 4.638, 8.152], [-0.004, 3.68, 8.779], [-0.002, 3.709, 5.663], [3.175, 1.836, 1.251], [3.143, 1.86, 3.15], [4.77, 0.926, 3.756], [4.771, 0.957, 0.694], [3.175, 1.838, 6.261], [3.143, 1.815, 8.158], [4.765, 0.919, 8.789], [4.739, 0.904, 5.709], [1.593, 4.589, 1.264], [1.594, 4.55, 3.217], [3.184, 3.667, 3.775], [3.185, 3.636, 0.659], [1.592, 4.587, 6.244], [1.59, 4.594, 8.14], [3.184, 3.674, 8.77], [3.185, 3.669, 5.682]]}}, "superlattice_before_relaxing": {"cell_A": [[6.364, 0.0, 0.0], [-3.182, 5.511, 0.0], [0.0, 0.0, 30.454]], "symbols": ["In", "N", "Ga", "N", "Al", "N", "Ga", "N", "Al", "N", "Ga", "N", "Al", "N", "Ga", "N", "Al", "N", "Al", "N", "Ga", "N", "Ga", "N", "Al", "N", "Al", "N", "Ga", "N", "Ga", "N", "In", "N", "Ga", "N", "Al", "N", "Ga", "N", "Al", "N", "Al", "N", "Al", "N", "Al", "N", "Al", "N", "Al", "N", "Ga", "N", "Al", "N", "Ga", "N", "Al", "N", "Al", "N", "Ga", "N", "Al", "N", "Ga", "N", "Al", "N", "Ga", "N", "Ga", "N", "Al", "N", "Al", "N", "Ga", "N", "Al", "N", "Al", "N", "Ga", "N", "Al", "N", "Al", "N", "Ga", "N", "Ga", "N", "Al", "N"], "positions_A": [[0.004, 1.84, 1.283], [-0.032, 1.819, 3.396], [1.609, 0.905, 3.87], [1.722, 0.845, 0.629], [-0.008, 1.832, 6.369], [-0.004, 1.835, 8.29], [1.603, 0.904, 8.915], [1.565, 0.892, 5.824], [-1.58, 4.599, 1.266], [-1.618, 4.577, 3.171], [-0.003, 3.697, 3.87], [0.002, 3.825, 0.629], [-1.603, 4.586, 6.375], [-1.609, 4.582, 8.264], [-0.006, 3.692, 8.915], [-0.036, 3.665, 5.824], [3.185, 1.824, 1.276], [3.216, 1.85, 3.199], [4.756, 0.909, 3.856], [4.647, 0.846, 0.636], [3.186, 1.852, 6.369], [3.183, 1.853, 8.312], [4.758, 0.91, 8.931], [4.793, 0.93, 5.748], [1.581, 4.602, 1.276], [1.619, 4.616, 3.199], [3.184, 3.676, 3.79], [3.182, 3.674, 0.72], [1.606, 4.589, 6.369], [1.605, 4.586, 8.312], [3.185, 3.676, 8.976], [3.219, 3.696, 5.694], [0.004, 1.84, 11.52], [-0.032, 1.819, 13.632], [1.609, 0.905, 14.106], [1.722, 0.845, 10.865], [-1.58, 4.599, 11.503], [-1.618, 4.577, 13.408], [-0.003, 3.697, 14.106], [0.002, 3.825, 10.865], [3.185, 1.824, 11.512], [3.216, 1.85, 13.435], [4.756, 0.909, 14.092], [4.647, 0.846, 10.873], [1.581, 4.602, 11.512], [1.619, 4.616, 13.435], [3.184, 3.676, 14.026], [3.182, 3.674, 10.957], [0.008, 1.834, 16.603], [0.039, 1.856, 18.509], [1.594, 0.922, 19.112], [1.594, 0.955, 15.989], [0.009, 1.836, 21.619], [0.036, 1.815, 23.569], [1.596, 0.917, 24.146], [1.628, 0.901, 21.005], [-1.592, 4.598, 16.619], [-1.593, 4.593, 18.583], [-0.002, 3.669, 19.121], [-0.003, 3.639, 16.022], [-1.591, 4.597, 21.6], [-1.592, 4.638, 23.506], [-0.004, 3.68, 24.134], [-0.002, 3.709, 21.018], [3.175, 1.836, 16.606], [3.143, 1.86, 18.505], [4.77, 0.926, 19.111], [4.771, 0.957, 16.049], [3.175, 1.838, 21.616], [3.143, 1.815, 23.513], [4.765, 0.919, 24.144], [4.739, 0.904, 21.064], [1.593, 4.589, 16.619], [1.594, 4.55, 18.572], [3.184, 3.667, 19.13], [3.185, 3.636, 16.013], [1.592, 4.587, 21.599], [1.59, 4.594, 23.494], [3.184, 3.674, 24.125], [3.185, 3.669, 21.037], [0.008, 1.834, 26.669], [0.039, 1.856, 28.576], [1.594, 0.922, 29.179], [1.594, 0.955, 26.056], [-1.592, 4.598, 26.685], [-1.593, 4.593, 28.65], [-0.002, 3.669, 29.187], [-0.003, 3.639, 26.089], [3.175, 1.836, 26.672], [3.143, 1.86, 28.572], [4.77, 0.926, 29.177], [4.771, 0.957, 26.116], [1.593, 4.589, 26.685], [1.594, 4.55, 28.639], [3.184, 3.667, 29.196], [3.185, 3.636, 26.08]]}, "superlattice_after_relaxing": {"cell_A": [[6.364, 0.0, 0.0], [-3.182, 5.511, 0.0], [0.0, 0.0, 30.454]], "symbols": ["In", "N", "Ga", "N", "Al", "N", "Ga", "N", "Al", "N", "Ga", "N", "Al", "N", "Ga", "N", "Al", "N", "Al", "N", "Ga", "N", "Ga", "N", "Al", "N", "Al", "N", "Ga", "N", "Ga", "N", "In", "N", "Ga", "N", "Al", "N", "Ga", "N", "Al", "N", "Al", "N", "Al", "N", "Al", "N", "Al", "N", "Al", "N", "Ga", "N", "Al", "N", "Ga", "N", "Al", "N", "Al", "N", "Ga", "N", "Al", "N", "Ga", "N", "Al", "N", "Ga", "N", "Ga", "N", "Al", "N", "Al", "N", "Ga", "N", "Al", "N", "Al", "N", "Ga", "N", "Al", "N", "Al", "N", "Ga", "N", "Ga", "N", "Al", "N"], "positions_A": [[0.013, 1.843, 1.282], [-0.03, 1.82, 3.393], [1.61, 0.903, 3.862], [1.729, 0.854, 0.608], [-0.008, 1.833, 6.363], [-0.005, 1.834, 8.29], [1.601, 0.903, 8.916], [1.564, 0.891, 5.821], [-1.576, 4.602, 1.245], [-1.619, 4.578, 3.159], [-0.003, 3.7, 3.86], [0.009, 3.823, 0.612], [-1.602, 4.586, 6.374], [-1.609, 4.581, 8.266], [-0.007, 3.69, 8.918], [-0.037, 3.665, 5.819], [3.185, 1.832, 1.277], [3.216, 1.854, 3.199], [4.757, 0.909, 3.849], [4.649, 0.851, 0.661], [3.185, 1.851, 6.364], [3.181, 1.852, 8.311], [4.757, 0.908, 8.928], [4.793, 0.93, 5.744], [1.587, 4.598, 1.268], [1.623, 4.615, 3.195], [3.186, 3.678, 3.787], [3.185, 3.672, 0.682], [1.604, 4.588, 6.364], [1.603, 4.584, 8.311], [3.184, 3.675, 8.973], [3.22, 3.697, 5.694], [0.0, 1.833, 11.525], [-0.038, 1.811, 13.642], [1.611, 0.906, 14.107], [1.72, 0.842, 10.871], [-1.583, 4.597, 11.508], [-1.626, 4.575, 13.42], [-0.004, 3.695, 14.098], [-0.0, 3.821, 10.876], [3.185, 1.822, 11.512], [3.218, 1.848, 13.435], [4.749, 0.907, 14.108], [4.645, 0.843, 10.873], [1.581, 4.601, 11.515], [1.621, 4.618, 13.443], [3.179, 3.668, 14.034], [3.18, 3.672, 10.96], [-0.01, 1.83, 16.597], [0.029, 1.856, 18.505], [1.59, 0.924, 19.102], [1.597, 0.946, 16.062], [0.01, 1.837, 21.62], [0.038, 1.817, 23.569], [1.597, 0.919, 24.15], [1.628, 0.903, 20.998], [-1.609, 4.582, 16.63], [-1.601, 4.587, 18.589], [-0.003, 3.668, 19.119], [-0.007, 3.646, 16.042], [-1.589, 4.6, 21.601], [-1.588, 4.642, 23.506], [-0.003, 3.68, 24.141], [-0.001, 3.711, 21.015], [3.179, 1.842, 16.609], [3.146, 1.868, 18.507], [4.768, 0.925, 19.117], [4.753, 0.947, 16.014], [3.173, 1.837, 21.618], [3.144, 1.814, 23.513], [4.768, 0.922, 24.15], [4.738, 0.904, 21.068], [1.599, 4.585, 16.613], [1.597, 4.549, 18.568], [3.181, 3.667, 19.143], [3.179, 3.628, 15.943], [1.59, 4.589, 21.607], [1.589, 4.596, 23.499], [3.186, 3.675, 24.119], [3.183, 3.67, 21.044], [0.012, 1.836, 26.69], [0.044, 1.86, 28.607], [1.618, 0.916, 29.183], [1.595, 0.959, 26.06], [-1.594, 4.599, 26.684], [-1.596, 4.593, 28.644], [0.006, 3.696, 29.187], [-0.0, 3.638, 26.096], [3.178, 1.842, 26.671], [3.147, 1.871, 28.565], [4.756, 0.917, 29.178], [4.777, 0.961, 26.121], [1.601, 4.589, 26.681], [1.606, 4.55, 28.627], [3.187, 3.67, 29.214], [3.189, 3.636, 26.07]]}, "run_times": ["r²SCAN+rVV10 relaxation of a strained layer in VASP, 2 runs (32 atoms): 1,131 to 1,709 s each on 16 vCPUs (AMD EPYC).", "r²SCAN and HSE06 levels of a strained layer in VASP, 2 runs (32 atoms): 1,163 to 1,719 s each on 16 vCPUs (AMD EPYC, Intel Xeon).", "r²SCAN levels of a strained layer, without and with spin–orbit coupling, in VASP, 2 runs (32 atoms): 733 to 787 s each on 16 vCPUs (AMD EPYC).", "r²SCAN relaxation of the superlattice in VASP, 2 runs (96 atoms): 2,680 to 2,804 s each on 60 vCPUs (AMD EPYC)."]}